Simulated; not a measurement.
{"property": "how strain changes a point defect's energies", "host": "orthorhombic NiSi", "formula": "NiSi", "defect": "Sb on a site of Ni", "symbol": "Sb_Ni", "method": "Plane-wave PAW DFT, in a supercell of 96 sites with 4×4×4 k-points, Methfessel–Paxton smearing of 0.2 eV and the defect's own symmetry, at 0 K and without vibrations, dispersion or spin–orbit coupling. It started on that site and was rattled and relaxed, and no other site was searched. PBEsol relaxed the atoms to 0.005 eV/Å without strain, and to 0.01 at each strain of the series. r²SCAN and RPBE each moved the atoms again, without strain. Each method has its own lattice and elastic constants, and its cutoff's middle is 390 eV in PBEsol, 570 eV in r²SCAN and 390 eV in RPBE. Each relaxed cell was searched for lower electronic states of that symmetry. A strained one starts from the unstrained structure and magnetic order, so another form may come lower under strain. Dipoles come from the stress less the perfect supercell's, averaged over the defect's own symmetry.", "known_error": "On about 4×4×4 k-points the main method (PBEsol, or RPBE in Fe, Co and Ni) missed 63 measured volumes of solutes and vacancies in elemental metals by just over 25% of their mean size on average, with every clear sign right, which narrowly fails a mark that was set beforehand. It was worst in iron and for both vacancies that were checked, whose contractions came out about twice the measured ones. No compound was checked. The series' departures from straight lines depend on the k-mesh, and are unsure.", "definitions": "Strain and stress are positive in tension. The conventional cell's a lies along x and its b in the plane of x and y, and tensors are listed as xx, yy, zz, yz, xz and xy. The elastic dipole is minus the formation energy's slope in the strain, with the atoms' chemical potentials fixed. The relaxation volume is that energy's slope in the pressure, where 1 Å³ is 6.24 meV/GPa. It's the crystal's change of volume at a fixed number of sites. An atom's listed neighbours are only its nearest, and may leave out bonds that are over about a tenth longer. Under biaxial strain the crystal is a film on the named plane with a free face, and under uniaxial stress a bar along the named direction with free sides, both by linear elasticity.", "notes": ["In this host the slopes under biaxial strain or uniaxial stress depend on the k-mesh, and are rough. In four repeats on a finer k-mesh in this host, a slope under biaxial strain or uniaxial stress moved by 12 to 43% of its record's largest."], "host_crystal": {"space_group": "Pnma", "a_b_c_Å": {"PBEsol": [5.099, 3.359, 5.511], "r²SCAN": [5.111, 3.345, 5.568], "RPBE": [5.213, 3.378, 5.667]}, "volume_per_atom_Å3": {"PBEsol": 11.8, "r²SCAN": 11.9, "RPBE": 12.48}, "bulk_modulus_GPa": {"PBEsol": 182, "r²SCAN": 179, "RPBE": 156}, "elastic_constants_in_PBEsol_GPa": {"C11": 294, "C12": 178, "C13": 100, "C22": 244, "C23": 165, "C33": 246, "C44": 119, "C55": 142, "C66": 141}}, "structure_in_PBEsol": {"point_group_within_0.04_Å": "m", "in_words": "One Sb has 6 Si at 2.55 to 2.75 Å and 4 Ni at 2.61 to 2.72 Å, and lies on a site of Ni, which in the perfect crystal has 6 neighbours at a mean 2.33 Å. The host's other largest moves are Si by 0.41 Å and Si by 0.31 Å.", "nearest_atoms_Å": ["Sb 0.00 0.00 0.00", "Si -0.98 -1.92 1.38", "Si -0.98 1.92 1.38", "Si -1.86 0.00 -1.77", "Ni 2.53 0.00 0.64", "Ni -2.55 0.00 0.63", "Si 1.78 1.85 -0.68", "Si 1.78 -1.85 -0.68", "Si 1.06 0.00 2.54", "Ni -0.04 1.70 -2.13", "Ni -0.04 -1.70 -2.13"]}, "Bader_charges_and_volumes_in_PBEsol": "Sb +0.04 e and 18.1 Å³; the perfect host's Ni -0.57 e and 12.2 Å³; the perfect host's Si +0.57 e and 11.4 Å³", "elastic_dipole_eV": {"PBEsol": [21.5, 24.8, 15.9, 0.0, -0.8, 0.0], "r²SCAN": [21.6, 25.6, 16.5, 0.0, -0.8, 0.0], "RPBE": [19.6, 23.1, 15.6, 0.0, -0.5, 0.0]}, "relaxation_volume_Å3": {"PBEsol": 17.0, "r²SCAN": 18.0, "RPBE": 19.2}, "slopes_of_the_formation_energy": {"meV_per_%_of_biaxial_strain": {"(0 0 1)": {"PBEsol": -292, "r²SCAN": -309, "RPBE": -271}}, "meV_per_%_of_strain_under_uniaxial_stress": {"[1 0 0]": {"PBEsol": -32, "r²SCAN": -33, "RPBE": -20}}}, "agreement_of_the_methods": "Each of the defect's volumes and slopes has 3 methods. Of the 3 that aren't close to zero, they agree on every sign, and their range is a median 12% of the largest size.", "series_in_PBEsol": {"hydrostatic_pressure": {"volume_change_%": [-1.5, 0.0, 1.5], "pressure_GPa": [2.82, 0.0, -2.63], "defect": {"change_in_formation_energy_meV": [292, 0, -286], "mean_distance_from_Sb_to_its_6_nearest_Si_Å": [2.61, 2.623, 2.637]}}, "biaxial_strain_on_(0 0 1)": {"strain_%": [-2.0, -1.0, 0.0, 1.0, 2.0], "stress_GPa": [-6.68, -3.2, 0.0, 2.91, 5.59], "volume_change_per_unit_strain": 0.92, "defect": {"change_in_formation_energy_meV": [507, 276, 0, -297, -578], "mean_distance_from_Sb_to_its_6_nearest_Si_Å": [2.594, 2.608, 2.623, 2.638, 2.653]}}, "uniaxial_stress_along_[1 0 0]": {"strain_%": [-1.0, 0.0, 1.0], "stress_GPa": [-1.74, 0.0, 1.46], "volume_change_per_unit_strain": 0.32, "defect": {"change_in_formation_energy_meV": [32, 0, -36], "mean_distance_from_Sb_to_its_6_nearest_Si_Å": [2.62, 2.623, 2.627]}}}, "run_times": ["PBEsol relaxation, in the DFT code (96 atoms): 25 s on 32 vCPUs (Intel Xeon).", "PBEsol relaxation and search for lower states of the perfect supercell, in the DFT code (96 atoms): 40 s on 32 vCPUs (AMD EPYC).", "PBEsol relaxation and search for lower states, in the DFT code (96 atoms): 125 s on 32 vCPUs (AMD EPYC).", "PBEsol relaxations and searches for lower states under strain of the perfect supercell, in the DFT code, 3 runs (96 atoms): 86 to 167 s each on 32 vCPUs (AMD EPYC).", "PBEsol relaxations and searches for lower states under strain, in the DFT code, 3 runs (96 atoms): 265 to 585 s each on 32 vCPUs (AMD EPYC).", "r²SCAN relaxation and search for lower states of the perfect supercell, in the DFT code (96 atoms): 93 s on 32 vCPUs (AMD EPYC).", "r²SCAN relaxation and search for lower states, in the DFT code (96 atoms): 302 s on 32 vCPUs (AMD EPYC).", "RPBE relaxation and search for lower states of the perfect supercell, in the DFT code (96 atoms): 44 s on 32 vCPUs (AMD EPYC).", "RPBE relaxation and search for lower states, in the DFT code (96 atoms): 167 s on 32 vCPUs (AMD EPYC)."]}